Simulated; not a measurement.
{"material": "Ta(110) on ScN(001) (rock salt structure)", "family": "metal films on covalent crystals", "design": {"metal": "Ta(110)", "substrate": "ScN(001)"}, "interface": "Ta(110) on ScN(001) (rock salt structure)", "metal_structure": "bcc", "model": "A clean film on a clean face, at 0 K. It is strained to a common cell with at least six of its atoms to a layer, and never to a smaller one or a multiple of that, even where the two lattices match, so it usually meets the face at many different sites. The work of adhesion is the work to part them, or twice the metal's surface energy if that is less. The contact angle follows from it by the Young–Dupré equation.", "method": "r²SCAN+rVV10 with PAW at 450 eV, in the DFT code. The learned potential PET-MAD searched for the face's reconstruction and the film's placing, and DFT relaxed the lowest that it found, with the ceramic's lower half held and the film's outer layers rigid. There is no dipole correction. Each material's crystal and surface energy, and an insulator's band edges, were calculated once beforehand, and aren't among this design's timed runs.", "check_against_measurements": {"summary": "This method failed its check. The work of adhesion was compared with published wetting, mostly read at second hand. Nearly all is of liquid drops, whose works were divided by 0.78, the median ratio of the liquids' measured tensions to the calculated surface energies. On 27 pairs, changes were 0.65 J/m² off, where 0.45 was allowed and predicting none gives 0.61, and the values were 0.7 J/m² too high on average, perhaps because the measured faces were oxidised. Changes of metal on one crystal were 0.44 off, against 0.70, and changes of crystal 0.92, against 0.36. The angle was not scored, and the height and the barrier are unchecked. Only six of the listed crystals were compared, and no film of Sb, Bi or a compound.", "properties": {}}, "warnings": ["A barrier below about 1 eV may be no barrier at all, since r²SCAN's Fermi level stops near its own conduction edge, which lies up to 0.8 eV below HSE06's."], "caution": "Some of these results are doubtful; see the notes after them.", "work_of_adhesion_J_per_m2": 2.11, "work_to_part_J_per_m2": 2.11, "work_to_part_before_sides_relax_J_per_m2": 3.94, "work_to_part_by_PET_MAD_J_per_m2": 1.83, "given_back_as_sides_relax_J_per_m2": {"film": 0.69, "ceramic": 1.13}, "contact_angle_degrees": 105, "metal_surface_energy_J_per_m2": 2.86, "ceramic_surface_energy_mean_of_both_faces_J_per_m2": 1.58, "first_layer_above_highest_ceramic_atom_angstrom": 1.56, "first_layer_to_nearest_ceramic_atom": {"Ta–Sc": {"least_angstrom": 2.78, "mean_angstrom": 2.89, "film_atoms": 12, "film_atoms_near_the_least": 12, "near_means_within_angstrom": 0.35}, "Ta–N": {"least_angstrom": 2.17, "mean_angstrom": 2.41, "film_atoms": 12, "film_atoms_near_the_least": 11, "near_means_within_angstrom": 0.35}}, "in_the_top_angstrom_of_a_cell_of_the_bare_face": "1 N and 1 Sc", "area_angstrom2": 90.7, "film_principal_strains": [-0.001, -0.0149], "angle_as_laid_between_film_shortest_in_plane_bond_and_face_shortest_repeat_degrees": 21.8, "k_mesh": [4, 2, 1], "electron_barrier_with_HSE06_edges_eV": -0.5, "ceramic_HSE06_gap_on_its_mesh_eV": 0.91, "barrier_range_over_the_middle_atoms_eV": 0.72, "barrier_definition": "The bulk's HSE06 conduction edge, lined up on the electrostatic potential at the slab's middle atoms, less the slab's r²SCAN+rVV10 Fermi level. The range is the span of those atoms' line-ups. That span is between single sites of a thin, relaxed slab, and isn't the mean's error. In 173 test designs the innermost atoms alone moved the mean by at most about 0.25 eV.", "bulk_HSE06_and_r2SCAN_edges_seconds_on_16_CPUs": 4, "crystals": ["ScN is indexed in Fm-3m, with a = 4.489 Å, as DFT relaxed it. It started from the Crystallography Open Database's entry 1539297, which PET-MAD relaxed first."], "structure_relaxed_by_PET_MAD": {"cell_angstrom": [[3.174, 6.349, 0.0], [-12.697, 3.174, 0.0], [0.0, 0.0, 27.21]], "elements": ["Sc", "Sc", "Sc", "Sc", "Sc", "Sc", "Sc", "Sc", "Sc", "N", "N", "N", "N", "N", "N", "N", "N", "N", "Sc", "Sc", "Sc", "Sc", "Sc", "Sc", "Sc", "Sc", "Sc", "N", "N", "N", "N", "N", "N", "N", "N", "N", "Sc", "Sc", "Sc", "Sc", "Sc", "Sc", "Sc", "Sc", "Sc", "N", "N", "N", "N", "N", "N", "N", "N", "N", "Sc", "Sc", "Sc", "Sc", "Sc", "Sc", "Sc", "Sc", "Sc", "N", "N", "N", "N", "N", "N", "N", "N", "N", "Ta", "Ta", "Ta", "Ta", "Ta", "Ta", "Ta", "Ta", "Ta", "Ta", "Ta", "Ta", "Ta", "Ta", "Ta", "Ta", "Ta", "Ta", "Ta", "Ta", "Ta", "Ta", "Ta", "Ta", "Ta", "Ta", "Ta", "Ta", "Ta", "Ta", "Ta", "Ta", "Ta", "Ta", "Ta", "Ta", "Ta", "Ta", "Ta", "Ta", "Ta", "Ta", "Ta", "Ta", "Ta", "Ta", "Ta", "Ta"], "positions_angstrom": [[-7.936, 4.761, 5.506], [-7.936, 7.936, 5.506], [-4.761, 4.761, 5.506], [-4.761, 7.936, 5.506], [-1.587, 4.761, 5.506], [-4.761, 1.587, 5.506], [-11.11, 4.761, 5.506], [1.587, 4.761, 5.506], [-1.587, 1.587, 5.506], [-9.523, 3.175, 5.5], [-9.523, 6.349, 5.5], [-6.349, 3.175, 5.5], [-6.349, 6.349, 5.5], [-3.174, 3.175, 5.5], [-3.174, 6.349, 5.5], [-0.0, 0.0, 5.5], [-0.0, 3.175, 5.5], [-0.0, 6.349, 5.5], [-9.523, 3.174, 7.69], [-9.523, 6.349, 7.69], [-6.349, 3.174, 7.69], [-6.349, 6.349, 7.69], [-3.174, 3.174, 7.69], [-3.174, 6.349, 7.69], [0.0, 0.0, 7.69], [0.0, 3.174, 7.69], [0.0, 6.349, 7.69], [-7.936, 4.762, 7.69], [-7.936, 7.936, 7.69], [-4.762, 4.762, 7.69], [-4.762, 7.936, 7.69], [-1.587, 4.762, 7.69], [-4.762, 1.587, 7.69], [-11.11, 4.762, 7.69], [1.587, 4.762, 7.69], [-1.587, 1.587, 7.69], [-7.927, 4.741, 9.935], [-7.958, 7.935, 9.935], [-4.76, 4.762, 9.92], [-4.767, 7.931, 9.8], [-1.596, 4.781, 9.929], [-4.755, 1.597, 9.799], [-11.116, 4.745, 9.92], [1.594, 4.772, 9.917], [-1.565, 1.592, 9.93], [-9.501, 3.142, 9.967], [-9.524, 6.339, 9.921], [-6.324, 3.13, 9.993], [-6.325, 6.359, 9.956], [-3.196, 3.167, 9.956], [-3.198, 6.394, 9.983], [-0.0, 0.001, 9.986], [0.0, 3.181, 9.925], [-0.023, 6.38, 9.954], [-9.56, 3.19, 12.122], [-9.544, 6.334, 12.054], [-6.257, 3.236, 12.165], [-6.433, 6.359, 12.115], [-3.063, 3.172, 12.127], [-3.271, 6.287, 12.15], [-12.712, 3.187, 12.269], [0.027, 3.174, 12.067], [0.029, 6.32, 12.09], [-7.86, 4.674, 12.206], [-7.991, 7.849, 12.271], [-4.761, 4.77, 12.334], [-4.78, 7.815, 13.002], [-1.654, 4.871, 12.21], [-4.686, 1.743, 13.014], [-11.031, 4.745, 12.243], [1.51, 4.772, 12.233], [-1.544, 1.673, 12.27], [-8.34, 7.29, 14.454], [-7.532, 11.315, 14.381], [-9.531, 9.571, 15.148], [-11.469, 7.756, 14.372], [-10.618, 11.952, 14.585], [-12.884, 10.376, 14.704], [-14.537, 8.193, 14.38], [-13.845, 13.038, 14.568], [-15.828, 11.11, 14.627], [-17.87, 9.244, 14.577], [-17.2, 14.146, 14.362], [-6.031, 8.736, 14.753], [-6.847, 6.518, 16.946], [-5.795, 11.064, 16.971], [-7.823, 9.154, 17.099], [-10.03, 7.322, 16.992], [-8.94, 11.8, 17.005], [-11.172, 9.962, 17.118], [-13.198, 8.041, 16.965], [-12.153, 12.594, 16.948], [-14.279, 10.727, 16.996], [-16.369, 8.857, 16.922], [-15.331, 13.414, 16.91], [-17.401, 11.534, 17.022], [-8.438, 6.907, 19.379], [-7.38, 11.404, 19.379], [-9.496, 9.552, 19.379], [-11.612, 7.7, 19.379], [-10.554, 12.198, 19.379], [-12.67, 10.346, 19.379], [-14.786, 8.494, 19.379], [-13.728, 12.991, 19.379], [-15.845, 11.139, 19.379], [-17.961, 9.288, 19.379], [-16.903, 13.785, 19.379], [-6.322, 8.759, 19.379], [-6.851, 6.51, 21.71], [-5.793, 11.007, 21.71], [-7.909, 9.155, 21.71], [-10.025, 7.304, 21.71], [-8.967, 11.801, 21.71], [-11.083, 9.949, 21.71], [-13.199, 8.097, 21.71], [-12.141, 12.594, 21.71], [-14.258, 10.743, 21.71], [-16.374, 8.891, 21.71], [-15.316, 13.388, 21.71], [-17.432, 11.536, 21.71]]}, "structure_relaxed_by_DFT": {"cell_angstrom": [[3.174, 6.349, 0.0], [-12.697, 3.174, 0.0], [0.0, 0.0, 27.21]], "elements": ["Sc", "Sc", "Sc", "Sc", "Sc", "Sc", "Sc", "Sc", "Sc", "N", "N", "N", "N", "N", "N", "N", "N", "N", "Sc", "Sc", "Sc", "Sc", "Sc", "Sc", "Sc", "Sc", "Sc", "N", "N", "N", "N", "N", "N", "N", "N", "N", "Sc", "Sc", "Sc", "Sc", "Sc", "Sc", "Sc", "Sc", "Sc", "N", "N", "N", "N", "N", "N", "N", "N", "N", "Sc", "Sc", "Sc", "Sc", "Sc", "Sc", "Sc", "Sc", "Sc", "N", "N", "N", "N", "N", "N", "N", "N", "N", "Ta", "Ta", "Ta", "Ta", "Ta", "Ta", "Ta", "Ta", "Ta", "Ta", "Ta", "Ta", "Ta", "Ta", "Ta", "Ta", "Ta", "Ta", "Ta", "Ta", "Ta", "Ta", "Ta", "Ta", "Ta", "Ta", "Ta", "Ta", "Ta", "Ta", "Ta", "Ta", "Ta", "Ta", "Ta", "Ta", "Ta", "Ta", "Ta", "Ta", "Ta", "Ta", "Ta", "Ta", "Ta", "Ta", "Ta", "Ta"], "positions_angstrom": [[-7.936, 4.761, 5.506], [-7.936, 7.936, 5.506], [-4.761, 4.761, 5.506], [-4.761, 7.936, 5.506], [-1.587, 4.761, 5.506], [-4.761, 1.587, 5.506], [-11.11, 4.761, 5.506], [1.587, 4.761, 5.506], [-1.587, 1.587, 5.506], [-9.523, 3.175, 5.5], [-9.523, 6.349, 5.5], [-6.349, 3.175, 5.5], [-6.349, 6.349, 5.5], [-3.174, 3.175, 5.5], [-3.174, 6.349, 5.5], [-0.0, 0.0, 5.5], [-0.0, 3.175, 5.5], [-0.0, 6.349, 5.5], [-9.523, 3.174, 7.69], [-9.523, 6.349, 7.69], [-6.349, 3.174, 7.69], [-6.349, 6.349, 7.69], [-3.174, 3.174, 7.69], [-3.174, 6.349, 7.69], [0.0, 0.0, 7.69], [0.0, 3.174, 7.69], [0.0, 6.349, 7.69], [-7.936, 4.762, 7.69], [-7.936, 7.936, 7.69], [-4.762, 4.762, 7.69], [-4.762, 7.936, 7.69], [-1.587, 4.762, 7.69], [-4.762, 1.587, 7.69], [-11.11, 4.762, 7.69], [1.587, 4.762, 7.69], [-1.587, 1.587, 7.69], [-7.933, 4.739, 9.94], [-7.955, 7.937, 9.938], [-4.762, 4.76, 9.927], [-4.763, 7.935, 9.802], [-1.593, 4.781, 9.933], [-4.761, 1.593, 9.802], [-11.117, 4.75, 9.924], [1.593, 4.769, 9.922], [-1.569, 1.589, 9.931], [-9.499, 3.144, 9.973], [-9.526, 6.337, 9.932], [-6.33, 3.129, 9.999], [-6.324, 6.357, 9.964], [-3.199, 3.169, 9.964], [-3.193, 6.395, 9.989], [-0.003, 0.002, 9.987], [0.0, 3.182, 9.935], [-0.026, 6.377, 9.962], [-9.556, 3.17, 12.134], [-9.545, 6.342, 12.068], [-6.248, 3.224, 12.194], [-6.429, 6.344, 12.122], [-3.076, 3.186, 12.135], [-3.284, 6.299, 12.175], [-12.708, 3.187, 12.262], [0.018, 3.173, 12.078], [0.015, 6.34, 12.102], [-7.85, 4.667, 12.214], [-7.99, 7.849, 12.233], [-4.762, 4.768, 12.315], [-4.797, 7.782, 13.043], [-1.669, 4.876, 12.218], [-4.664, 1.771, 13.043], [-11.019, 4.742, 12.237], [1.492, 4.776, 12.231], [-1.553, 1.676, 12.245], [-8.338, 7.325, 14.456], [-7.528, 11.309, 14.4], [-9.549, 9.561, 15.18], [-11.479, 7.753, 14.38], [-10.606, 11.913, 14.581], [-12.885, 10.398, 14.736], [-14.52, 8.172, 14.402], [-13.841, 13.031, 14.607], [-15.822, 11.1, 14.667], [-17.863, 9.228, 14.609], [-17.238, 14.187, 14.377], [-6.009, 8.71, 14.8], [-6.826, 6.518, 16.963], [-5.798, 11.054, 16.984], [-7.814, 9.153, 17.101], [-10.02, 7.304, 16.981], [-8.937, 11.804, 17.004], [-11.177, 9.966, 17.116], [-13.191, 8.042, 16.977], [-12.154, 12.591, 16.972], [-14.282, 10.723, 17.009], [-16.358, 8.838, 16.954], [-15.343, 13.431, 16.933], [-17.383, 11.528, 17.041], [-8.432, 6.902, 19.338], [-7.374, 11.399, 19.338], [-9.49, 9.548, 19.338], [-11.606, 7.696, 19.338], [-10.548, 12.193, 19.338], [-12.665, 10.341, 19.338], [-14.781, 8.49, 19.338], [-13.723, 12.987, 19.338], [-15.839, 11.135, 19.338], [-17.955, 9.283, 19.338], [-16.897, 13.78, 19.338], [-6.316, 8.754, 19.338], [-6.845, 6.506, 21.668], [-5.787, 11.003, 21.668], [-7.903, 9.151, 21.668], [-10.019, 7.299, 21.668], [-8.961, 11.796, 21.668], [-11.078, 9.944, 21.668], [-13.194, 8.093, 21.668], [-12.136, 12.59, 21.668], [-14.252, 10.738, 21.668], [-16.368, 8.886, 21.668], [-15.31, 13.383, 21.668], [-17.426, 11.532, 21.668]]}, "notes_on_the_results": {"known_limit": "The size of a negative barrier is unsure. Such a value says only that this method finds no barrier, with r²SCAN+rVV10's Fermi level above even HSE06's bulk conduction edge. Electrons can then enter the ceramic and bend its bands over 1 to 3 nm, so the value depends on the depth at which it's read, which here is the middle of a thin slab. On TiO₂ and titanates, and less so on NaTaO₃ and WO₃, a negative value may come more from the line-up than from bending, as it depends on which atoms place the edge. Which atoms place the edge correctly wasn't established.", "warnings": ["The ceramic's top, from which the height is taken, is at its highest N, and 0.91 Å above the bare face's. Of the atoms in its outer 1 Å, 5 of 9 N have risen by 0.10 to 0.91 Å and 1 of 9 Sc has risen by 0.13 Å. The rest have kept their heights within 0.1 Å.", "With so narrow a gap in HSE06, the slab probably has next to none in r²SCAN, so the barrier means little."]}, "run_times": ["search of a film's placings with PET-MAD (120 atoms): 79 s on 16 vCPUs (Intel Xeon).", "r²SCAN+rVV10 relaxation of a slab, 5 runs (48 to 120 atoms): 45 to 647 s each on 16 vCPUs (Intel Xeon).", "r²SCAN+rVV10 levels of a slab (120 atoms): 89 s on 16 vCPUs (Intel Xeon)."]}